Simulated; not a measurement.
{"title": "Co-reactant's ligand exchange, on hydroxylated anatase TiO₂(001), with 4.7 terminal OH per nm²: first Ti(OiPr)₄ binds at O–H and loses OiPr as iPrOH; then the grafted group loses OiPr as iPrOH to another O–H; and in this step H₂O replaces the grafted group's OiPr with OH, releasing iPrOH", "sort": "co-reactant's ligand exchange", "process": "Steps of this sort occur in a co-reactant's half-cycle of atomic layer deposition. These molecules and this surface are one of many combinations that were calculated for comparison, and need not be a working process.", "equation": "(O)₂Ti(OiPr)₂* + H₂O → (O)₂Ti(OH)(OiPr)* + iPrOH", "notation": "A star marks what is bound to the surface. The atoms before a grafted atom count the surface's hydrogens that its ligands have taken, and it may be bonded to more. OiPr is isopropoxo.", "surface": "hydroxylated anatase TiO₂(001), with 4.7 terminal OH per nm², carrying the product of O–H* + Ti(OiPr)₄ → O–Ti(OiPr)₃* + iPrOH, and then of O–H* + O–Ti(OiPr)₃* → (O)₂Ti(OiPr)₂* + iPrOH. Its Ti atom is bonded to two O of the face's own", "molecules": ["Ti(OiPr)₄, tetraisopropoxotitanium (TTIP)", "H₂O, water", "iPrOH, isopropanol"], "series": [{"series": "on several surfaces: first Ti(OiPr)₄ binds at X–H and loses OiPr as iPrOH; then the grafted group loses OiPr as iPrOH to another X–H; and in this step H₂O replaces the grafted group's OiPr with OH, releasing iPrOH", "what_changes": "the surface", "here": "hydroxylated anatase TiO₂(001), with 4.7 terminal OH per nm²"}, {"series": "on hydroxylated anatase TiO₂(001), with 4.7 terminal OH per nm²: first TiL₄ binds at O–H and loses L as HL; then the grafted group loses L as HL to another O–H; and in this step H₂O replaces the grafted group's L with OH, releasing HL", "what_changes": "the ligand L", "here": "OiPr"}, {"series": "on hydroxylated anatase TiO₂(001), with 4.7 terminal OH per nm²: H₂O replaces one OiPr of grafted Ti(OiPr)₄", "what_changes": "the number of ligands lost to the surface before", "here": 2}], "method": {"slab": "The slab was cut from the bulk crystal, with 4 trilayers, of which the lowest 2 are held. Split water has opened every third row of its Ti–O–Ti bridges, at places that were sought with the learned potential PET-MAD and ranked in r²SCAN+rVV10. Its back has the same ending, which is held too. The cell has r²SCAN+rVV10's own lattice constants. The spacing of the opened rows is this cell's, and the slab leaves out the real clean face's reconstruction. One OH in six gives no hydrogen bond. For this record DFT relaxed all but the 63 held atoms of the slab's 147 (Ti₃₇C₆H₂₄O₈₀), in a periodic cell of 11.33 by 11.33 Å at 90° (1.28 nm²) that is 30 Å high.", "dft": "Plane-wave PAW DFT in our DFT code, with a cutoff of 540 eV (around which the plane waves fade out), a 2×2 mesh of k-points shifted from Γ by 0.5 and 0.5 of a step, Gaussian smearing of 0.01 eV and a dipole correction. Each gas is one molecule in a box, at the same cutoff. Structures were converged on r²SCAN+rVV10's own forces, to 0.03 eV/Å unless a doubt says otherwise, by our optimiser, in which a learned potential only chooses the next point. Each energy is then a single point with a search for lower electronic states, magnetic ones included. The values in HSE06-D3(BJ), rev-vdW-DF2, RPBE and ωB97M-V are such single points on r²SCAN+rVV10's structures, and not those methods' own minima or saddles. RPBE has no dispersion term, so can put a state that dispersion binds, as it does a large adsorbed molecule, far too high.", "search": "Paths were searched with the potential PET-MAD (PET-MAD-S 1.6, learned from r²SCAN without spin), with D3(BJ) added. From 6 choices of reacting atoms it relaxed 219 poses with the bonds half made, tried to climb from 32 of them to saddles, and drove the bonds from 20 other starts, and found 43 paths, repeats included. The choices were of these sorts: at the grafted Ti, with the molecule's hydrogen going straight to the OiPr; at the grafted Ti, with the molecule's proton passed on by an OH bonded to one Ti. A second learned potential made 162 further searches for saddles and relaxed 200 poses of the adsorbed gas. The path that is given began as the second potential's proposal. 4 of the lowest paths were then tried in DFT. The record gives one that runs downhill from the gas if there is one, and otherwise the lowest, preferring those without side reactions. Each saddle has a negative curvature in DFT, and was followed down on both sides. A lower path, or another reaction altogether, may exist. Any barrier between the gas and the path's start wasn't searched for in DFT.", "zero_point_terms": "They are harmonic, from the vibrations of 13 atoms at and around the reacting bonds, with all the others held. Each is for r²SCAN+rVV10's own states, and needn't suit a method whose value is between others. None is given for a value whose free molecule isn't wholly among those atoms.", "warnings": "The optimiser's points go through the program's interface for dynamics, which can warn of a trajectory's energy whenever the search jumps to an unrelated structure. A real change of electronic state at a given structure shows against its single point, and is then listed as a doubt."}, "known_errors": ["This sort of step missed our check against measurements. Against 4 measured apparent activation energies, of silanes with silica's OH and of water with Al–CH₃, with zero-point terms added, r²SCAN+rVV10 was off by 0.27 eV on average (31% of their mean size), and too low in 2. On the same structures the error was 0.26 eV (30%) in HSE06-D3(BJ), 0.28 eV (33%) in rev-vdW-DF2, 0.48 eV (56%) in RPBE. Of 5 differences over 0.3 eV between those cases, r²SCAN+rVV10 had the right sign in 3, and was off by 0.45 eV (55%) on average. One reference was measured in supercritical CO₂, and one is our slope through two measured rates. No barrier of a metal precursor, or on a nitride, was checked. As a rough test of energies, one molecule's ligand exchanges in r²SCAN+rVV10 released this share of a whole cycle's measured heat, which includes the film's condensation: 72% for Al₂O₃.", "In 97 random steps of this kind, searched with one potential, a second search with twice the tries found a path more than 0.1 eV lower, or one with no barrier, in 16, where barriers averaged 0.9 eV. Three slower ones hadn't ended, and neither search can find a mechanism that wasn't among its routes.", "On our structures, mostly of non-metals, VASP's single points repeated 133 of r²SCAN+rVV10's barriers to 0.008 eV on average (1% of their mean size), and 159 reaction energies to 0.012 eV (1%). A finer k-mesh moved such values by under 0.01 eV on average (under 1%), and by 0.17 eV at most.", "Energies are electronic ones, extrapolated to no smearing, with no zero-point, thermal or entropy terms and no spin–orbit coupling. They hold for this slab and coverage, and the slab's size wasn't varied for this case."], "reacting_bonds": {"site_and_mechanism": "at the grafted Ti, with the molecule's proton passed on by an OH bonded to one Ti", "bonds_to_form": ["Ti125–O148", "H149–O118", "H124–O129"], "bonds_to_break": ["O148–H149", "O118–H124"], "bonds_free_to_break_or_stay": ["Ti125–O129"]}, "outcome": "Two saddles were found on the path. The path's largest rise is from the adsorbed complex to the products apart.", "values": [{"quantity": "barrier"}, {"quantity": "saddle's energy from the gas"}, {"quantity": "reverse barrier"}, {"quantity": "largest rise", "definition": "Each method's own largest rise from one state to a later one, between the reactants and the products, among the states that it calculated. In r²SCAN+rVV10 it's from the adsorbed complex to the products apart.", "eV": {"r²SCAN+rVV10": 1.01, "HSE06-D3(BJ)": 0.9, "rev-vdW-DF2": 0.9, "RPBE": 0.63, "ωB97M-V": 0.86}, "agreement": "The slab's 4 methods with dispersion span 0.15 eV, or 15% of r²SCAN+rVV10's value."}, {"quantity": "adsorption energy", "definition": "The energy of the adsorbed complex less that of the reactants apart. It's negative where the gas binds, before it reacts. Only places near the reacting sites were searched.", "eV": {"r²SCAN+rVV10": -0.71, "HSE06-D3(BJ)": -0.57, "rev-vdW-DF2": -0.58, "RPBE": -0.06, "ωB97M-V": -0.59}, "agreement": "The slab's 4 methods with dispersion agree on the sign, and span 0.14 eV, or 20% of r²SCAN+rVV10's value. RPBE, without dispersion, has the same sign as r²SCAN+rVV10.", "zero_point_term_to_add_eV": {"r²SCAN+rVV10": 0.12}}, {"quantity": "reaction energy", "definition": "The energy of the products apart less that of the reactants apart. It's negative where the step releases energy. The surface after was relaxed from this path's end, and may not be in its lowest form.", "eV": {"r²SCAN+rVV10": 0.3, "HSE06-D3(BJ)": 0.33, "rev-vdW-DF2": 0.32, "RPBE": 0.04, "ωB97M-V": 0.28}, "agreement": "The slab's 4 methods with dispersion agree on the sign, and span 0.05 eV, or 17% of r²SCAN+rVV10's value. RPBE, without dispersion, has the same sign as r²SCAN+rVV10."}, {"quantity": "reaction energy before anything leaves", "definition": "The energy of the path's end less that of the reactants apart.", "eV": {"r²SCAN+rVV10": -0.49, "HSE06-D3(BJ)": -0.37, "rev-vdW-DF2": -0.32, "RPBE": 0.19, "ωB97M-V": -0.48}, "agreement": "The slab's 4 methods with dispersion agree on the sign, and span 0.17 eV, or 35% of r²SCAN+rVV10's value. RPBE, without dispersion, has the opposite sign to r²SCAN+rVV10.", "zero_point_term_to_add_eV": {"r²SCAN+rVV10": 0.11}}, {"quantity": "desorption energy of what leaves", "definition": "The energy of the products apart less that of the path's end. It includes the surface's relaxation afterwards, and no barrier to it was searched for.", "eV": {"r²SCAN+rVV10": 0.79, "HSE06-D3(BJ)": 0.7, "rev-vdW-DF2": 0.65, "RPBE": -0.15, "ωB97M-V": 0.76}, "agreement": "The slab's 4 methods with dispersion agree on the sign, and span 0.14 eV, or 18% of r²SCAN+rVV10's value. RPBE, without dispersion, has the opposite sign to r²SCAN+rVV10."}], "notes": ["Where two minima follow each other on the path, the saddle between them wasn't located. They can differ in conformation or in bonding.", "A separate search over sites and conformers found no product of this equation alone that lies more than 0.05 eV below this path's.", "No rate is given, since the barrier or the vibrations that were calculated don't support one."], "states": {"about": "All of these are r²SCAN+rVV10's, unless a key names another method. An atom's number is its place in the cell, and a bonded neighbour is any atom within about 1.3 times the sum of the covalent radii, which at a saddle can be a mere contact. Energies count from the surface before the step, with any arriving gas far away. An imaginary wavenumber is from DFT's curvature along a direction that the optimiser's model gave, so its size is a lower limit. Stiff vibrations are the harmonic ones above 1300 cm⁻¹, of the atoms around the reacting bonds alone. A slab's gap and edges are those of the whole thin slab at its k-points, surface states and underside included, so they aren't the material's own. Those points omit Γ, so they can overstate even the slab's gap, and serve only to compare states. Where a molecule has no bound empty level, its LUMO is a state of its box. The dipole is the whole cell's, and is positive where its positive end is on top.", "in_order": [{"state": "the surface before the step", "is": "a minimum", "lengths_Å": {"H124–O129": 4.94, "O118–H124": 0.98, "Ti125–O129": 1.77}, "stiff_vibrations_per_cm": [1312, 1349, 3013, 3533], "bonded_neighbours_Å": {"O118": "H124 0.98, Ti104 1.85", "H124": "O118 0.98", "Ti125": "O129 1.77, O116 1.80, O122 1.81, O140 1.83", "O129": "C127 1.43, Ti125 1.77"}, "bader_charges_e": {"O118": -1.18, "H124": 0.62, "Ti125": 2.28, "O129": -1.14}, "gap_eV": {"r²SCAN+rVV10": 2.73, "HSE06-D3(BJ)": 3.83}, "band_edges_from_the_vacuum_eV": {"r²SCAN+rVV10": {"highest_filled": -6.91, "lowest_empty": -4.19}, "HSE06-D3(BJ)": {"highest_filled": -7.69, "lowest_empty": -3.85}}, "dipole_e_Å": 0.51}, {"state": "the arriving gas", "is": "a molecule of H₂O", "lengths_Å": {"O148–H149": 0.96}, "stiff_vibrations_per_cm": [1642, 3811, 3913], "bonded_neighbours_Å": {"O148": "H149 0.96, H150 0.96", "H149": "O148 0.96"}, "bader_charges_e": {"O148": -1.13, "H149": 0.57}, "homo_lumo_gap_eV": {"r²SCAN+rVV10": 7.22, "HSE06-D3(BJ)": 7.97}}, {"state": "the adsorbed complex", "is": "a minimum off the path, the lowest that was found with the gas whole, which may lie at another site", "energy_eV": -0.71, "lengths_Å": {"O148–H149": 0.99, "O148–Ti125": 2.21, "H149–O117": 1.72}, "stiff_vibrations_per_cm": [1308, 1351, 1679, 3037, 3182, 3702, 3779], "bonded_neighbours_Å": {"O117": "H120 1.01, Ti107 1.82", "Ti125": "O129 1.76, O116 1.84, O140 1.88, O122 1.88, O148 2.21", "O148": "H150 0.97, H149 0.99, Ti125 2.21", "H149": "O148 0.99"}, "bader_charges_e": {"O117": -1.22, "Ti125": 2.31, "O148": -1.21, "H149": 0.64, "sum over the atoms from the gas": 0.04}, "gap_eV": {"r²SCAN+rVV10": 2.7, "HSE06-D3(BJ)": 3.81}, "dipole_e_Å": 0.55}, {"state": "the path's start", "is": "a minimum", "energy_eV": -0.63, "lengths_Å": {"Ti125–O148": 2.2, "H149–O118": 3.9, "H124–O129": 1.58, "O148–H149": 0.96, "O118–H124": 1.01, "Ti125–O129": 1.9}}, {"state": "saddle 1", "is": "a saddle", "energy_eV": -0.54, "lengths_Å": {"Ti125–O148": 2.16, "H149–O118": 3.83, "H124–O129": 1.16, "O148–H149": 0.96, "O118–H124": 1.24, "Ti125–O129": 2.02}, "angles_deg": {"H149–O148–Ti125": 107, "O129–Ti125–O148": 77, "O148–H149–O118": 81, "H124–O118–H149": 39, "O118–H124–O129": 176, "Ti125–O129–H124": 111}, "imaginary_wavenumber_per_cm": 335, "stiff_vibrations_per_cm": [1315, 1372, 1517, 1669, 2862, 3009, 3793], "bonded_neighbours_Å": {"O118": "H124 1.24, Ti104 1.74", "H124": "O129 1.16, O118 1.24", "Ti125": "O140 1.76, O122 1.80, O116 1.84, O129 2.02, O148 2.16", "O129": "H124 1.16, C127 1.45, Ti125 2.02", "O148": "H149 0.96, H150 1.01, Ti125 2.16", "H149": "O148 0.96"}, "bader_charges_e": {"O118": -1.14, "H124": 0.64, "Ti125": 2.31, "O129": -1.2, "O148": -1.21, "H149": 0.59}, "gap_eV": {"r²SCAN+rVV10": 2.99, "HSE06-D3(BJ)": 4.16}, "dipole_e_Å": 0.82}, {"state": "intermediate 1", "is": "a minimum", "energy_eV": -0.56, "lengths_Å": {"Ti125–O148": 2.13, "H149–O118": 3.71, "H124–O129": 1.05, "O148–H149": 0.96, "O118–H124": 1.44, "Ti125–O129": 2.11}}, {"state": "intermediate 2", "is": "a minimum", "energy_eV": -0.32, "lengths_Å": {"Ti125–O148": 2.0, "H149–O118": 1.42, "H124–O129": 0.97, "O148–H149": 1.07, "O118–H124": 3.62, "Ti125–O129": 2.25}}, {"state": "saddle 2", "is": "a saddle", "energy_eV": -0.32, "lengths_Å": {"Ti125–O148": 1.98, "H149–O118": 1.34, "H124–O129": 0.97, "O148–H149": 1.11, "O118–H124": 3.62, "Ti125–O129": 2.25}, "angles_deg": {"H149–O148–Ti125": 112, "O129–Ti125–O148": 76, "O148–H149–O118": 167, "H124–O118–H149": 60, "O118–H124–O129": 67, "Ti125–O129–H124": 114}, "imaginary_wavenumber_per_cm": 118, "stiff_vibrations_per_cm": [1366, 1416, 1439, 1734, 3036, 3439, 3590], "bonded_neighbours_Å": {"O118": "Ti104 1.72", "H124": "O129 0.97", "Ti125": "O140 1.77, O122 1.78, O116 1.83, O148 1.98, O129 2.25", "O129": "H124 0.97, C127 1.46, Ti125 2.25", "O148": "H150 0.98, H149 1.11, Ti125 1.98", "H149": "O148 1.11"}, "bader_charges_e": {"O118": -1.11, "H124": 0.61, "Ti125": 2.31, "O129": -1.18, "O148": -1.25, "H149": 0.65}, "gap_eV": {"r²SCAN+rVV10": 3.01, "HSE06-D3(BJ)": 4.15}, "dipole_e_Å": 0.7}, {"state": "the path's end", "is": "a minimum", "energy_eV": -0.49, "lengths_Å": {"Ti125–O148": 1.86, "H149–O118": 0.99, "H124–O129": 0.97, "O148–H149": 1.76, "O118–H124": 3.84, "Ti125–O129": 2.28}, "stiff_vibrations_per_cm": [1359, 1396, 3024, 3240, 3593, 3662], "bonded_neighbours_Å": {"O118": "H149 0.99, Ti104 1.81", "H124": "O129 0.97", "Ti125": "O140 1.78, O122 1.83, O116 1.85, O148 1.86, O129 2.28", "O129": "H124 0.97, C127 1.46, Ti125 2.28", "O148": "H150 0.97, Ti125 1.86", "H149": "O118 0.99"}, "bader_charges_e": {"O118": -1.2, "H124": 0.6, "Ti125": 2.33, "O129": -1.16, "O148": -1.21, "H149": 0.64}, "gap_eV": {"r²SCAN+rVV10": 2.74, "HSE06-D3(BJ)": 3.85}, "dipole_e_Å": 0.55}, {"state": "the surface after the step", "is": "a minimum", "lengths_Å": {"Ti125–O148": 1.83, "H149–O118": 0.97, "O148–H149": 2.05}, "stiff_vibrations_per_cm": [3575, 3597], "bonded_neighbours_Å": {"O118": "H149 0.97, Ti104 1.82", "Ti125": "O140 1.77, O122 1.80, O116 1.81, O148 1.83", "O148": "H150 0.97, Ti125 1.83", "H149": "O118 0.97"}, "bader_charges_e": {"O118": -1.18, "Ti125": 2.29, "O148": -1.2, "H149": 0.63}, "gap_eV": {"r²SCAN+rVV10": 2.65, "HSE06-D3(BJ)": 3.77}, "band_edges_from_the_vacuum_eV": {"r²SCAN+rVV10": {"highest_filled": -7.26, "lowest_empty": -4.61}, "HSE06-D3(BJ)": {"highest_filled": -8.04, "lowest_empty": -4.27}}, "dipole_e_Å": 0.21}, {"state": "the leaving gas", "is": "a molecule of C₃H₈O", "lengths_Å": {"H124–O129": 0.96}, "stiff_vibrations_per_cm": [1339, 1392, 2951, 3810], "bonded_neighbours_Å": {"H124": "O129 0.96", "O129": "H124 0.96, C127 1.43"}, "bader_charges_e": {"H124": 0.55, "O129": -1.11}, "homo_lumo_gap_eV": {"r²SCAN+rVV10": 6.3, "HSE06-D3(BJ)": 6.89}}]}, "structures": {"about": "Positions in Å of the reacting groups and the atoms that hold them, with the vacuum along +z. The slab is periodic in its plane, so two bonded atoms may be printed a cell apart. The minima and saddles are r²SCAN+rVV10's.", "the path's start": "Ti104 7.55 1.40 15.49; O116 11.32 4.98 16.94; O118 7.57 2.54 16.90; O122 11.36 2.36 16.97; H124 8.27 2.51 17.62; Ti125 10.85 3.64 18.18; C126 9.81 0.30 19.04; C127 9.11 1.52 19.61; C128 9.54 1.83 21.03; O129 9.33 2.67 18.78; H130 9.48 0.10 18.02; H131 10.89 0.44 19.03; H132 9.58 -0.58 19.65; H133 8.03 1.35 19.59; H134 10.61 2.04 21.07; H135 9.00 2.70 21.42; H136 9.33 0.98 21.68; O140 12.10 3.56 19.42; O148 9.55 5.27 18.86; H149 9.05 4.91 19.60; H150 8.84 5.36 18.16", "saddle 1": "Ti104 7.55 1.38 15.52; O116 11.38 4.99 16.98; O118 7.63 2.50 16.86; O122 11.29 2.36 16.95; H124 8.43 2.51 17.81; Ti125 10.82 3.65 18.12; C126 9.78 0.25 18.97; C127 9.02 1.43 19.53; C128 9.42 1.78 20.94; O129 9.18 2.60 18.69; H130 9.46 0.03 17.95; H131 10.85 0.44 18.95; H132 9.59 -0.64 19.58; H133 7.94 1.22 19.49; H134 10.47 2.04 20.99; H135 8.83 2.62 21.32; H136 9.25 0.93 21.60; O140 11.99 3.52 19.42; O148 9.47 5.19 18.81; H149 8.99 4.83 19.57; H150 8.74 5.27 18.11", "saddle 2": "Ti104 7.58 1.39 15.55; O116 11.23 5.11 17.16; O118 7.65 2.47 16.88; O122 11.62 2.57 16.56; H124 10.66 0.72 17.87; Ti125 11.05 3.48 17.98; C126 9.45 -0.68 19.31; C127 9.35 0.83 19.37; C128 9.55 1.39 20.76; O129 10.39 1.39 18.52; H130 9.31 -1.04 18.29; H131 10.42 -1.02 19.68; H132 8.67 -1.13 19.93; H133 8.39 1.15 18.96; H134 10.49 1.05 21.18; H135 9.53 2.48 20.75; H136 8.74 1.04 21.41; O140 12.21 3.53 19.32; O148 9.12 3.69 18.38; H149 8.49 3.02 17.76; H150 8.71 4.55 18.13", "the path's end": "Ti104 7.57 1.38 15.50; O116 11.33 5.17 17.13; O118 7.61 2.50 16.91; O122 11.51 2.58 16.62; H124 10.85 0.82 18.11; Ti125 11.13 3.59 18.09; C126 9.59 -0.52 19.62; C127 9.60 0.99 19.66; C128 9.82 1.57 21.03; O129 10.68 1.47 18.81; H130 9.44 -0.89 18.61; H131 10.53 -0.92 20.01; H132 8.78 -0.90 20.24; H133 8.67 1.38 19.24; H134 10.74 1.17 21.47; H135 9.89 2.66 20.99; H136 8.98 1.31 21.68; O140 12.39 3.75 19.34; O148 9.34 3.78 18.55; H149 8.35 2.75 17.52; H150 8.85 4.57 18.27"}, "run_times": ["search for the lowest product with the learned potential PET-MAD and D3(BJ), 3 runs (150 to 171 atoms): 768 to 931 s each on 16 vCPUs (AMD EPYC, Intel Xeon).", "first guesses at the step's saddles with the learned potential PET-MAD and D3(BJ), 3 runs (150 to 171 atoms): 604 to 1,009 s each on 16 vCPUs (AMD EPYC, Intel Xeon).", "relaxations with a learned potential, and not DFT, 4 runs (138 to 159 atoms): 30 to 52 s each on one shared H100.", "checks of the proposed structures with the learned potential PET-MAD and D3(BJ), 4 runs (150 to 171 atoms): 133 to 373 s each on 8 vCPUs (AMD EPYC, Intel Xeon).", "r²SCAN+rVV10 relaxation in our DFT code, with the learned potential PET-MAD choosing the steps, 23 runs (126 to 159 atoms): 88 to 745 s each on 16 vCPUs (AMD EPYC, AMD EPYC 9755, Intel Xeon).", "r²SCAN+rVV10 single point in our DFT code, with a search for lower electronic states, 29 runs (126 to 159 atoms): 220 to 920 s each on 16 vCPUs (AMD EPYC, Intel Xeon).", "r²SCAN+rVV10 relaxation of a molecule in our DFT code, with the learned potential PET-MAD choosing the steps (45 atoms): 53 s on 16 vCPUs (AMD EPYC).", "r²SCAN+rVV10 single point of a molecule in our DFT code, with a search for lower electronic states (45 atoms): 74 s on 16 vCPUs (AMD EPYC).", "search for the step's paths with the learned potential PET-MAD and D3(BJ) (150 atoms): 4,844 s on 16 vCPUs (Intel Xeon).", "searches for saddles and their ends with a learned potential, and not DFT, 3 runs (150 atoms): 33 to 326 s each on one shared H100.", "turning groups about their bonds, with no energies: 3 s on 4 vCPUs (AMD EPYC).", "r²SCAN+rVV10 relaxation of a molecule in our DFT code, with the learned potential PET-MAD choosing the steps, 3 runs (3 to 12 atoms): 12 to 65 s each on 8 vCPUs (AMD EPYC, Intel Xeon).", "r²SCAN+rVV10 single point of a molecule in our DFT code, with a search for lower electronic states, 3 runs (3 to 12 atoms): 15 to 38 s each on 8 vCPUs (AMD EPYC).", "r²SCAN+rVV10 search for saddles and their ends in our DFT code, with the learned potential PET-MAD choosing the steps (150 atoms): 15,695 s on 16 vCPUs (Intel Xeon).", "rev-vdW-DF2 single point of a molecule in our DFT code, with a search for lower electronic states, 2 runs (3 to 12 atoms): 11 to 21 s each on 8 vCPUs (AMD EPYC).", "RPBE single point of a molecule in our DFT code, with a search for lower electronic states, 2 runs (3 to 12 atoms): 6 to 36 s each on 8 vCPUs (AMD EPYC, Intel Xeon).", "HSE06-D3(BJ) single point of a molecule in our DFT code, with a search for lower electronic states, 2 runs (3 to 12 atoms): 12 to 71 s each on 8 vCPUs (AMD EPYC, Intel Xeon).", "ωB97M-V single point of a molecule in our DFT code, with a search for lower electronic states, 2 runs (3 to 12 atoms): 34 to 52 s each on 8 vCPUs (AMD EPYC).", "rev-vdW-DF2 single point in our DFT code, with a search for lower electronic states (147 atoms): 169 s on 16 vCPUs (AMD EPYC).", "RPBE single point in our DFT code, with a search for lower electronic states (147 atoms): 120 s on 16 vCPUs (AMD EPYC).", "a run of our DFT code that needed more memory, 2 runs (147 atoms): 299 to 1,503 s each on 16 vCPUs (AMD EPYC).", "HSE06-D3(BJ) single point in our DFT code, with a search for lower electronic states (147 atoms): 927 s on 32 vCPUs (AMD EPYC).", "ωB97M-V single point in our DFT code, with a search for lower electronic states (147 atoms): 3,190 s on 32 vCPUs (AMD EPYC).", "rev-vdW-DF2 single points on 5 structures in our DFT code, with a search for lower electronic states (150 atoms): 977 s on 16 vCPUs (Intel Xeon).", "RPBE single points on 5 structures in our DFT code, with a search for lower electronic states (150 atoms): 785 s on 16 vCPUs (AMD EPYC).", "HSE06-D3(BJ) single points on 5 structures in our DFT code, with a search for lower electronic states (150 atoms): 201 s on one H100.", "ωB97M-V single points on 5 structures in our DFT code, with a search for lower electronic states (150 atoms): 556 s on one H100.", "r²SCAN+rVV10 force constants by finite differences in our DFT code, 6 runs (138 to 150 atoms): 1,323 to 5,855 s each on 16 vCPUs (AMD EPYC, Intel Xeon).", "r²SCAN+rVV10 force constants by finite differences in our DFT code, 2 runs (3 to 12 atoms): 35 to 223 s each on 8 vCPUs (AMD EPYC, Intel Xeon)."]}